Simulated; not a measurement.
{"formula": "Lu2Si2O7", "space_group": "P4_32_12", "property": "relaxed structure and formation energy", "method": {"name": "r²SCAN", "program": "dft", "known_error": "On oxides and halides in our tests, it missed measured formation enthalpies by 0.07 eV per atom and volumes by 1% on average. Its competing phases and elements may have used any of our builds. Put on one zero, their energies agreed within 0.13 meV per atom in nine of ten, but about one magnetic run in fifty ended in another state."}, "notes": ["A learned potential took the relaxation's first steps, and DFT finished it. No distortion of lower symmetry was looked for, except any that an order of spins or orbitals brings, so the crystal may be unstable against one.", "The hull is built from a list of measured and predicted phases of these elements, in the same method. Most of those were relaxed by a learned potential and then loosely by DFT, which in a few left the potential's cell as it was.", "A label such as O1 counts that element's sites, in the structure's order.", "The formation energy is relative to hcp Lu (ferromagnetic in r²SCAN, unlike the real metal; the moments lower that metal by about 25 meV per Lu atom), diamond Si and O₂ molecules.", "A real form can lie above another if it is made at high pressure or temperature. DFT can also misrank two forms, as r²SCAN puts rutile above anatase, and hcp Co above bcc.", "The gap in r²SCAN is typically 20 to 30% too narrow, by our tests."], "structure": {"cell": {"a": 6.556, "c": 11.953}, "sites": [["Lu", "8b", 0.1247, 0.3523, 0.3841], ["Si", "8b", 0.0987, 0.1528, 0.8721], ["O", "4a", 0.185, 0.185, 0], ["O", "8b", 0.0286, 0.0684, 0.6248], ["O", "8b", 0.0535, 0.6649, 0.3238], ["O", "8b", 0.1385, 0.3058, 0.2017]], "relaxed_in": "r²SCAN", "before_relaxation": {"source": "a measured one from the Crystallography Open Database", "space_group": "P4_32_12", "cell": {"a": 6.562, "c": 11.954}, "sites": [["Lu", "8b", 0.1238, 0.3519, 0.3841], ["Si", "8b", 0.098, 0.1529, 0.8717], ["O", "4a", 0.1849, 0.1849, 0], ["O", "8b", 0.0272, 0.0696, 0.6241], ["O", "8b", 0.0534, 0.6629, 0.3223], ["O", "8b", 0.1379, 0.303, 0.2014]]}}, "values": {"formation_energy_eV_per_atom": -3.476, "energy_above_hull_meV_per_atom": 9, "cohesive_energy_eV_per_atom": 6.92, "band_gap_eV": 5.88, "gap_is_direct": false, "least_direct_gap_eV": 5.97, "density_g_per_cm3": 6.7, "volume_Å3_per_atom": 11.67, "magnetic_order": "none", "dimensions_of_bonding": 3, "is_polar": false, "nearest_neighbours_Å": {"Si–O": 1.62, "Lu–O": 2.16}, "neighbours": {"Lu": "7 O at 2.16 to 2.49 Å [1 more O at 3.31 Å]", "Si": "4 O (2 at 1.62, 1 at 1.64 and 1 at 1.66 Å) [SiO₄ tetrahedron, angles 97 to 122°]", "O1": "2 Si at 1.64 Å (141° apart)", "O2": "1 Si at 1.62 Å and 2 Lu at 2.16 and 2.32 Å", "O3": "1 Si at 1.66 Å and 3 Lu (1 at 2.22, 1 at 2.36 and 1 at 2.49 Å)", "O4": "1 Si at 1.62 Å and 2 Lu at 2.20 and 2.24 Å"}, "shortest_distances_of_other_pairs_Å": {"Si–Si": 3.1, "Lu–Si": 3.11, "Lu–Lu": 3.48}, "lowest_mixture_of_other_formulas": [{"formula": "Lu6Si4O17", "space_group": "P2/c", "share_of_atoms": 0.818, "formation_energy_eV_per_atom": -3.563, "structure_is_by_analogy": true}, {"formula": "SiO2", "space_group": "P3_221", "share_of_atoms": 0.182, "formation_energy_eV_per_atom": -3.021, "structure_is_from": "the Materials Project"}], "energy_above_that_mixture_meV_per_atom": -12}, "measured": ["Measured at an unlisted temperature: a = 6.562 Å and c = 11.954 Å (Wang et al., CrystEngComm, 2010; COD 7212104). The relaxed volume is 0.2% smaller. In the measured cell, the relaxed fractional coordinates put every atom within 0.03 Å of its measured place.", "Measured on Lu2Si2O7 (thortveitite type, monoclinic, C2/m): density 6.23 g/cm³.", "Measured on Lu2Si2O7 (C2/m): optical gap 7.15 eV (10 K, exciton peak in synchrotron VUV luminescence excitation).", "Measured: volume 11.70 Å³/atom (293 K, diffraction)."], "notes_on_the_results": {"notes": ["Through its 7 O, Lu shares edges with 5 Lu and 1 Si, and corners with 5 Si. Through its 4 O, Si shares an edge with 1 Lu, and corners with 5 Lu and 1 Si (Si–O–Si 141°).", "The crystal lies 9 meV per atom above another structure of this formula, a measured one (COD 8100597) in space group C2/m. That structure has a formation energy of −3.485 eV per atom and 12.5 Å³ per atom, and is listed with 11 atoms in its primitive cell. On its own mesh of k-points, that structure's gap is 5.3 eV in r²SCAN.", "The relaxed crystal is itself among the listed phases, one from the Materials Project, and the Materials Project or the COD lists a sample in its space group.", "No moments survive from a start with parallel spins.", "The band gap is indirect, from a point near k = (0.29, 0.19, 0) to Γ. The least direct gap lies at Γ. Here k is in the reciprocal axes of the conventional cell."]}, "run_times": {"relaxation_and_ground_state": ["The learned potential PET-MAD, first guess at the structure, which DFT may not use (44 atoms): 21 s on 4 vCPUs (AMD EPYC).", "r²SCAN single point (44 atoms, 16 k-points, spin-polarised): 46 s on 4 vCPUs (AMD EPYC).", "r²SCAN single point (44 atoms, 72 k-points): 24 s on 16 vCPUs (AMD EPYC).", "r²SCAN relaxation (44 atoms, 16 k-points, 5 steps): 17 s on 16 vCPUs (AMD EPYC).", "r²SCAN single point with band energies, 3 runs (44 atoms, 16 k-points): from 18 s (bands at 21 k-points) to 29 s (bands at 31 k-points) on 16 vCPUs (AMD EPYC), summing to 68 s.", "Together these used 34 vCPU-minutes."]}}